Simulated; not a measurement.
{"formula": "YBiCr2O6", "space_group": "R3", "property": "effective masses", "method": {"name": "r²SCAN+U without spin–orbit coupling or phonons, as the bare bands' conductivity masses, averaged over each edge's carriers at 300 K", "program": "The DFT code and BoltzTraP2 26.3.1"}, "notes": ["A carrier's mass is the harmonic mean over directions.", "The distance to the next band is the least at one k-point, among the states within 0.1 eV of the edge.", "A density-of-states mass is that of one band with both spins which would hold as many carriers.", "Spin–orbit coupling on its heavy atoms can change the masses markedly.", "The moments are held in their order, which a real crystal may have lost at 300 K. Another order, even of nearly the same energy, can halve or double a heavy mass.", "These masses can depend strongly on the U, and with the same U two codes differed by a quarter in one of our tests. Real carriers in such a crystal may hop as small polarons, which are left out.", "Coordinates of k are in the reciprocal axes of the conventional cell.", "The remaining notes are on the crystal's structure and ground state.", "In our tests on oxides, the gap in r²SCAN with a U missed measured ones by 0.5 eV on average, and was about as often too wide as too narrow.", "With spin–orbit coupling a gap in r²SCAN+U is usually too narrow, so it needn't be nearer the real one than the gap without.", "r²SCAN+U can choose the wrong magnetic order, or give one to a crystal that really has none."], "caution": "Some of these results are doubtful; see the notes after them.", "values": {"electron_mass_mₑ": 0.61, "electron_masses_by_direction_mₑ": {"in the ab plane": 1.1, "along c": 0.33}, "electron_density_of_states_mass_mₑ": 0.45, "effective_density_of_conduction_states_at_300_K_per_cm3": 7.5e+18, "conduction_bottom_at": "zone-boundary point k = (0, 0, 1.5)", "distance_to_the_next_conduction_band_of_its_spin_eV": 0.84, "distance_to_the_conduction_bottom_of_the_other_spin_eV": 0.18, "hole_mass_mₑ": 4.8, "hole_masses_by_direction_mₑ": {"in the ab plane": 4.5, "along c": 5.3}, "hole_density_of_states_mass_mₑ": 7.1, "effective_density_of_valence_states_at_300_K_per_cm3": 4.7e+20, "valence_top_at": "zone-boundary point k = (0, 0, 1.5)", "distance_to_the_next_valence_band_of_its_spin_eV": 0.12, "distance_to_the_valence_top_of_the_other_spin_eV": 0.03}, "structure": {"cell": {"a": 5.466, "c": 13.326}, "sites": [["Y", "3a", 0, 0, 0], ["Bi", "3a", 0, 0, 0.5001], ["Cr", "3a", 0, 0, 0.2287], ["Cr", "3a", 0, 0, 0.7293], ["O", "9b", 0.0823, 0.7335, 0.3036], ["O", "9b", 0.098, 0.3455, 0.8051]], "relaxed_in": "r²SCAN+U (U = 1 eV on Cr)", "starting_structure": "a calculated one from the Alexandria database"}, "ground_state": {"method": "r²SCAN+U", "program": "dft", "energy_above_hull_meV_per_atom": 49, "magnetic_order": "ferrimagnetic"}, "notes_on_the_results": {"notes": ["The remaining notes are on the crystal's structure and ground state.", "Its opposed Cr moments are equal, as in an antiferromagnet, and it counts as ferrimagnetic only because no symmetry relates their sites."], "on_the_method": {"known_error": "We have no test on magnets or on bands as narrow as its holes', whose masses depend strongly on the functional and the U, and whose real carriers often hop as small polarons."}}, "run_times": {"this_property": ["r²SCAN+U single point with band energies, 5 runs (10 atoms, 7×7×7 k-mesh, spin-polarised): from 16 s (bands at 78 k-points) to 49 s (bands at 320 k-points) on 16 vCPUs (AMD EPYC), summing to 2.3 min.", "BoltzTraP2, band interpolation and Boltzmann transport (10 atoms, 9 bands, 507 irreducible k-points): 11 s on 4 vCPUs (Intel Xeon).", "Together these used 37 vCPU-minutes."]}}